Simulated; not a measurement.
{"formula": "Ho3Rh3Ga8", "space_group": "Immm", "property": "optical response and colour of a metal", "method": {"name": "r²SCAN", "program": "our DFT code", "known_error": "In our tests on 21 metals, its reflectance near 633 nm missed the measured one by 4 percentage points in the median, but by 19 to 28 in copper, TiN and AuAl₂, and in an earlier test by 38 in VN."}, "notes": ["The spectrum is that of independent particles, without local fields or spin–orbit coupling. The free electrons' damping isn't calculated, but taken as 0.1 eV. The transitions between bands are smeared by 0.1 eV, and their lifetimes, which would smooth peaks and dips, are left out.", "A reflectance is a flat surface's at normal incidence, and the colour is that of its mirror reflection in daylight. They and ε are means over polarisations. The film is free-standing and has that mean ε, and the sunlight is AM1.5G. The sphere is far smaller than the wavelength, and a value for a range is a mean over photon energy. The dip is the lowest clear local minimum from 390 to 750 nm, and its place is only rough.", "The 4f electrons of Ho are held in the core, so every transition from or to them is missing.", "The lowest plasmon is taken as the first energy at which ε₁ rises through zero with an ε₂ under 2, or under 5 if that zero is sharp. The strongest peak of energy loss can lie far higher. Over 8 eV ε₁ often grazes zero, so the plasmon can be many eV wide, and another zero could have counted. Its energy hasn't been tested against measurement.", "The remaining notes are on the crystal's structure and ground state.", "Ho is calculated as trivalent, with its 4f electrons held in the core, so their moment and levels are left out. Its PAW file is pslibrary's, regenerated with an added f projector that was set by agreement with VASP."], "values": {"unscreened_plasma_energy_of_free_electrons_eV": 3.18, "least_unscreened_plasma_energy_over_polarisations_eV": 2.35, "polarisation_of_plasmon_and_onset": "along b", "lowest_plasmon_eV": 14.4, "interband_onset_eV": null, "reflectance_percent": {"450 nm": 50, "550 nm": 51, "633 nm": 53, "650 nm": 52}, "permittivity_at_633_nm": {"ε1": 2.5, "ε2": 22}, "dip_in_reflectance": {"wavelength_nm": 480, "reflectance_percent": 48}, "interband_ε2": {"0.5 eV": 54, "0.75 eV": 44, "1 eV": 36, "1.25 eV": 25, "1.5 eV": 21, "2 eV": 21, "3 eV": 18, "5 eV": 9.0}, "colour_CIELAB": {"L*": 77, "a*": 2, "b*": 1, "C*": 2}, "sunlight_absorbed_by_an_opaque_piece_percent": 44, "daylight_through_a_10_nm_film_percent": 24, "width_of_hyperbolic_range_eV": 0.0, "absorption_of_a_small_sphere_in_water_um2_per_um3": {"400 to 700 nm": 13, "700 to 1350 nm": 5.6}, "mean_interband_ε2_from_800_to_2500_nm": 35}, "structure": {"cell": {"a": 4.152, "b": 9.697, "c": 12.24}, "sites": [["Ho", "2a", 0, 0, 0], ["Ho", "4i", 0, 0, 0.3305], ["Rh", "2d", 0.5, 0, 0.5], ["Rh", "4h", 0, 0.2225, 0.5], ["Ga", "8l", 0, 0.2826, 0.1228], ["Ga", "8l", 0, 0.3699, 0.3296]], "relaxed_in": "r²SCAN", "starting_structure": "a calculated one from the Materials Project"}, "ground_state": {"method": "r²SCAN", "program": "our DFT code", "energy_above_hull_meV_per_atom": 38, "magnetic_order_without_4f_moments": "none"}, "notes_on_the_results": {"notes": ["The free electrons' plasma energy is 3.18 eV (3.4 along a, 3.7 along b and 2.3 along c). The plasmon is given for light polarised along b, where the crystal conducts best. That polarisation's ε₁ first rises through zero at 1.62 eV, but with an ε₂ of 16 that is too damped to count as a plasmon. The lowest zero that is sharp, or has little loss, is the plasmon at 14.40 eV.", "For light polarised along b, the ε₂ of the transitions between bands is already over 1 at 0.3 eV, the lowest energy that is looked at, so no onset is given. A clear window, in which it stays under 1 just above the plasmon, is looked for only where the plasmon lies under 5 eV.", "At 633 nm, by axis, ε is −2.2 + 29i along a, 3.1 + 18i along b and 6.5 + 19i along c. Depending on the polarisation, it reflects 61% along a, 50% along b and 48% along c, a contrast of 12 points by the unrounded values.", "The absorption of a small sphere of it in water has no strong, clear peak between 0.5 and 5 eV, but rises to 56 μm² per μm³ by 5 eV. The sphere's plasmon needs ε₁ near −3.5 and a small ε₂.", "From 0.51 eV to 1.61 eV, ε₁ is negative for one polarisation and positive for another, and that is the widest of several such stretches. But to count as hyperbolic it has to be larger in size than ε₂ in both, and no such range is 0.05 eV wide. Within that stretch it comes nearest at 0.71 eV, where ε is 1.3 + 35i along a, −36 + 58i along b and 19 + 48i along c."]}, "run_times": {"this_property": ["Our DFT code, r²SCAN single point with independent-particle optics (14 atoms, 288 k-points, 103 empty bands): 56 min on 4 vCPUs (AMD EPYC)."]}}